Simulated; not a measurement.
{"formula": "C20H18N4", "space_group": "P-1", "property": "electric field gradients and quadrupole couplings", "method": {"name": "r²SCAN+rVV10", "program": "dft", "known_error": "In our tests on 74 crystals, 83 quadrupole couplings of various elements lay typically 10% from the measured ones, and within 25% four times in five, though small ones can be far off."}, "notes": ["The gradients are for atoms at rest. Vzz is the tensor's principal value of largest size. A coupling is the size of eQVzz/h, for the isotope's tabulated quadrupole moment Q (Stone, IAEA, INDC(NDS)-0833, 2021). A site's number counts its element's sites in the structure's order.", "Our tests had no ²H, and no ¹⁴N in a molecule. Where water or a CH₃, NH₃ or NH₄ group turns, a measured coupling is an average, and can be far smaller.", "The remaining notes are on the crystal's structure and ground state.", "In a crystal of molecules, the gap in r²SCAN+rVV10 was typically 35 to 45% narrower than by G₀W₀ in our tests."], "caution": "Some of these results are doubtful; see the notes after them.", "values": {"sites": {"C1": {"Vzz_1e21_V_per_m2": 3.17, "asymmetry": 0.61}, "C2": {"Vzz_1e21_V_per_m2": 3.31, "asymmetry": 0.28}, "C3": {"Vzz_1e21_V_per_m2": 3.45, "asymmetry": 0.04}, "C4": {"Vzz_1e21_V_per_m2": 3.17, "asymmetry": 0.1}, "C5": {"Vzz_1e21_V_per_m2": 0.79, "asymmetry": 0.87}, "C6": {"Vzz_1e21_V_per_m2": 2.79, "asymmetry": 0.16}, "C7": {"Vzz_1e21_V_per_m2": 3.04, "asymmetry": 0.49}, "C8": {"Vzz_1e21_V_per_m2": -2.44, "asymmetry": 0.69}, "C9": {"Vzz_1e21_V_per_m2": 2.55, "asymmetry": 0.19}, "C10": {"Vzz_1e21_V_per_m2": 2.54, "asymmetry": 0.18}, "H1": {"Vzz_1e21_V_per_m2": 2.82, "asymmetry": 0.03, "isotope": "2H", "quadrupole_coupling_size_MHz": 0.195, "highest_NQR_line_MHz": 0.148}, "H2": {"Vzz_1e21_V_per_m2": 2.73, "asymmetry": 0.08, "isotope": "2H", "quadrupole_coupling_size_MHz": 0.188, "highest_NQR_line_MHz": 0.145}, "H3": {"Vzz_1e21_V_per_m2": 2.78, "asymmetry": 0.01, "isotope": "2H", "quadrupole_coupling_size_MHz": 0.192, "highest_NQR_line_MHz": 0.145}, "H4": {"Vzz_1e21_V_per_m2": 2.88, "asymmetry": 0.03, "isotope": "2H", "quadrupole_coupling_size_MHz": 0.199, "highest_NQR_line_MHz": 0.151}, "H5": {"Vzz_1e21_V_per_m2": 2.72, "asymmetry": 0.03, "isotope": "2H", "quadrupole_coupling_size_MHz": 0.188, "highest_NQR_line_MHz": 0.143}, "H6": {"Vzz_1e21_V_per_m2": 2.89, "asymmetry": 0.07, "isotope": "2H", "quadrupole_coupling_size_MHz": 0.2, "highest_NQR_line_MHz": 0.153}, "H7": {"Vzz_1e21_V_per_m2": 2.76, "asymmetry": 0.07, "isotope": "2H", "quadrupole_coupling_size_MHz": 0.191, "highest_NQR_line_MHz": 0.147}, "H8": {"Vzz_1e21_V_per_m2": 2.9, "asymmetry": 0.06, "isotope": "2H", "quadrupole_coupling_size_MHz": 0.201, "highest_NQR_line_MHz": 0.153}, "H9": {"Vzz_1e21_V_per_m2": 2.8, "asymmetry": 0.07, "isotope": "2H", "quadrupole_coupling_size_MHz": 0.193, "highest_NQR_line_MHz": 0.149}, "N1": {"Vzz_1e21_V_per_m2": -9.85, "asymmetry": 0.36, "Vzz_axis": "at 58° to its shortest bond (to C)", "isotope": "14N", "quadrupole_coupling_size_MHz": 4.87, "highest_NQR_line_MHz": 4.08}, "N2": {"Vzz_1e21_V_per_m2": -8.7, "asymmetry": 0.15, "Vzz_axis": "at 57° to its shortest bond (to C)", "isotope": "14N", "quadrupole_coupling_size_MHz": 4.3, "highest_NQR_line_MHz": 3.39}}}, "structure": {"cell": {"a": 5.779, "b": 8.082, "c": 8.648, "alpha": 95.09, "beta": 89.78, "gamma": 105.38}, "sites": [["C", "2i", -0.0059, 0.1906, 0.1258], ["C", "2i", 0.0517, 0.5296, 0.7878], ["C", "2i", 0.0374, 0.6423, 0.2993], ["C", "2i", 0.077, 0.3466, 0.2142], ["C", "2i", 0.1262, 0.2415, 0.6905], ["C", "2i", 0.2626, 0.5732, 0.878], ["C", "2i", 0.3316, 0.7339, 0.9623], ["C", "2i", 0.3636, 0.8401, 0.4313], ["C", "2i", 0.4078, 0.9871, 0.3496], ["C", "2i", 0.4599, 0.8553, 0.5815], ["H", "2i", 0.0624, 0.133, 0.6034], ["H", "2i", 0.0937, 0.0937, 0.123], ["H", "2i", 0.1404, 0.1899, 0.8018], ["H", "2i", 0.2399, 0.3742, 0.2842], ["H", "2i", 0.3068, 0.3135, 0.6616], ["H", "2i", 0.3728, 0.4843, 0.8838], ["H", "2i", 0.3426, 0.9754, 0.2305], ["H", "2i", 0.427, 0.7412, 0.644], ["H", "2i", 0.4951, 0.7709, 0.0335], ["N", "2i", 0.2067, 0.8509, 0.9627], ["N", "2i", 0.2478, 0.6769, 0.3614]], "relaxed_in": "r²SCAN+rVV10", "starting_structure": "a measured one from the Crystallography Open Database"}, "ground_state": {"method": "r²SCAN+rVV10", "program": "dft", "energy_above_hull_meV_per_atom": 205, "magnetic_order": "none"}, "notes_on_the_results": {"notes": ["By Löwdin's projections, N1's p orbital along the axis of Vzz holds 1.62 electrons, and the two across it 1.14 each on average; N2's p orbital along the axis of Vzz holds 1.59 electrons, and the two across it 1.16 each on average. These counts move charge from anions to cations, so they compare only between sites with like neighbours, and to about 0.03 electron. In our tests such counts followed large changes of a gradient, but not always those of about 10%.", "Where the asymmetry is near 1, Vzz's sign and axis say little."]}, "run_times": {"this_property": ["r²SCAN+rVV10 single point with electric field gradients (42 atoms, 112 k-points): 22 s on 16 vCPUs (AMD EPYC).", "r²SCAN+rVV10 single point (42 atoms, 112 k-points): 19 s on 16 vCPUs (AMD EPYC).", "Together these used 11 vCPU-minutes."]}}